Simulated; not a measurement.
{"formula": "Ba3Bi", "space_group": "P2_1/m", "property": "relaxed structure and formation energy", "method": {"name": "r²SCAN+rVV10", "program": "dft", "known_error": "On layered crystals in our tests, it missed measured formation enthalpies by 0.08 eV per atom and volumes by 1.9% on average. Its competing phases and elements may have used any of our builds. Put on one zero, their energies agreed within 0.13 meV per atom in nine of ten, but about one magnetic run in fifty ended in another state."}, "notes": ["The values with spin–orbit coupling rest on a further run, with no atom moved and the spins started along c. All the others leave it out.", "The hull is built from a list of measured and predicted phases of these elements, in the same method. Most of those were relaxed by a learned potential and then loosely by DFT, which in a few left the potential's cell as it was.", "Without spin–orbit coupling, which lowers free atoms of Tl, Pb, Bi and Po, the cohesive energy is too high.", "The states at the Fermi level are averaged over about 0.1 eV.", "A label such as Ba1 counts that element's sites, in the structure's order.", "The formation energy is relative to bcc Ba and rhombohedral Bi."], "caution": "Some of these results are doubtful; see the notes after them.", "structure": {"cell": {"a": 7.819, "b": 4.787, "c": 11.408, "beta": 99.28}, "sites": [["Ba", "2e", 0.0591, 0.25, 0.3322], ["Ba", "2e", 0.5841, 0.25, 0.3396], ["Ba", "2e", 0.7325, 0.25, 0.9388], ["Bi", "2e", 0.2227, 0.25, 0.8339]], "relaxed_in": "r²SCAN+rVV10", "before_relaxation": {"source": "a calculated one from the Alexandria database", "space_group": "P2_1/m", "cell": {"a": 8.382, "b": 4.818, "c": 11.367, "beta": 103.56}, "sites": [["Ba", "2e", 0.0481, 0.25, 0.3309], ["Ba", "2e", 0.5916, 0.25, 0.3532], ["Ba", "2e", 0.7174, 0.25, 0.9446], ["Bi", "2e", 0.2534, 0.25, 0.8258]]}}, "values": {"formation_energy_eV_per_atom": -0.68, "energy_above_hull_meV_per_atom": 90, "cohesive_energy_eV_per_atom": 2.99, "band_gap_eV": 0.0, "states_at_fermi_level_per_eV_per_atom": 0.32, "unenhanced_sommerfeld_coefficient_mJ_per_K2_per_mol_of_atoms": 0.76, "density_g_per_cm3": 4.89, "volume_Å3_per_atom": 52.68, "magnetic_order": "ferromagnetic", "kind_of_order_is_decided_in_this_method": false, "net_moment_μB_per_formula_unit": 0.84, "formation_energy_with_spin_orbit_eV_per_atom": -0.672, "band_gap_with_spin_orbit_eV": 0.0, "states_at_fermi_level_with_spin_orbit_per_eV_per_atom": 0.34, "dimensions_of_bonding": 2, "is_polar": false, "nearest_neighbours_Å": {"Ba–Bi": 3.5}, "neighbours": {"Ba1": "2 Bi at 3.58 Å and 4 Ba (1 at 3.73, 1 at 4.09 and 2 at 4.42 Å)", "Ba2": "2 Bi at 3.59 Å and 4 Ba (1 at 3.73, 1 at 4.09 and 2 at 4.40 Å)", "Ba3": "4 Bi (2 at 3.50, 1 at 3.97 and 1 at 4.20 Å, the nearest two 86° apart) and 4 Ba (2 at 4.40 and 2 at 4.42 Å)", "Bi": "8 Ba at 3.50 to 4.20 Å"}, "lowest_mixture_of_other_formulas": [{"formula": "Ba5Bi3", "space_group": "P6_3/mcm", "share_of_atoms": 0.667, "formation_energy_eV_per_atom": -1.155, "structure_is_from": "the Materials Project"}, {"formula": "Ba", "share_of_atoms": 0.333}], "energy_above_that_mixture_meV_per_atom": 90}, "notes_on_the_results": {"notes": ["DFT reaches this structure both by itself and after a learned potential has taken the relaxation's first steps. No distortion of lower symmetry was looked for, except any that an order of spins or orbitals brings, so the crystal may be unstable against one.", "A rougher run with slight opposed spins ended close enough in energy to parallel spins that those may not be the lowest, so the kind of order isn't decided.", "The strongest bonds, judged by their lengths, form layers, and the shortest contact between those is Ba–Ba at 4.73 Å.", "Another structure of this formula, one from the Materials Project in space group P6_3/mmc, lies 60 meV per atom above the crystal.", "DFT often gives a metal weak moments that the real one lacks, so this one's may not be real."]}, "run_times": {"relaxation_and_ground_state": ["The learned potential PET-MAD, first guess at the structure, which DFT may not use (8 atoms): 12 s on 4 vCPUs (Intel Xeon).", "r²SCAN+rVV10 single point, 4 runs (8 atoms): from 17 s (100 k-points, light settings) to 34 s (24 k-points, spin-polarised) on 4 vCPUs (Intel Xeon), summing to 93 s.", "r²SCAN+rVV10 single point, 20 runs (spin-polarised, light settings): from 7 s (8 atoms, 100 k-points) to 88 s (16 atoms, 60 k-points) on 16 vCPUs, summing to 8.8 min.", "r²SCAN+rVV10 relaxation, 13 runs: from 12 s (8 atoms, 36 k-points, spin-polarised, 2 steps) to 94 s (8 atoms, 240 k-points, spin-polarised, 5 steps) on 16 vCPUs, summing to 10 min.", "r²SCAN+rVV10 single point with band energies (8 atoms, 240 k-points, bands at 180 k-points, spin-polarised): 77 s on 16 vCPUs (Intel Xeon).", "r²SCAN+rVV10 single point with density of states (8 atoms, 50 k-points, 400-point k-mesh for the density of states, spin-polarised): 15 s on 16 vCPUs (AMD EPYC).", "r²SCAN+rVV10+SOC single point with density of states (8 atoms, 50 k-points, 400-point k-mesh for the density of states): 1.8 min on 16 vCPUs (Intel Xeon).", "Together these used 6.0 vCPU-hours."]}}